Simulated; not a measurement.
{"formula": "Rb2NpO2F4", "space_group": "C2/m", "property": "relaxed structure and formation energy", "method": {"name": "r²SCAN", "program": "dft", "known_error": "On compounds of Pa to Cm in our tests, with or without rVV10, it missed over 50 measured formation enthalpies by 0.07 to 0.08 eV per atom and 147 volumes by 2.2% on average."}, "notes": ["A learned potential took the relaxation's first steps, and DFT finished it. No distortion of lower symmetry was looked for, except any that an order of spins or orbitals brings, so the crystal may be unstable against one.", "The values with spin–orbit coupling rest on a further run, with no atom moved and the spins started along c. All the others leave it out. With Pa to Cm we haven't tested the coupling's effect on the formation energy against measurement, and it can differ much between functionals and between programs.", "The hull is built from a list of measured and predicted phases of these elements, in the same method. Most of those were relaxed by a learned potential and then loosely by DFT, which in a few left the potential's cell as it was.", "In our tests the cohesive energies of Th to Cm missed by up to 1 eV per atom.", "The formation energy is relative to bcc Rb, α-Np, O₂ molecules and F₂ molecules.", "Our list of phases has no other structure of this formula, so none was compared.", "A partly filled 5f shell has several states in r²SCAN, and a calculation can end in one that is up to 0.1 eV per atom above the lowest, with another gap and another ranking of the magnetic orders.", "The moments on neptunium are the spins alone, without the orbital moment, which opposes the spin and is usually as large or larger. The real moments on neptunium, and their order, may be quite different, or they may vanish.", "Neptunium has no stable isotope, so this crystal is radioactive.", "With spin–orbit coupling a gap in r²SCAN is usually too narrow, so it needn't be nearer the real one than the gap without.", "r²SCAN can choose the wrong magnetic order, or give one to a crystal that really has none."], "caution": "Some of these results are doubtful; see the notes after them.", "structure": {"cell": {"a": 10.532, "b": 6.394, "c": 4.777, "beta": 91.91}, "sites": [["Rb", "4i", 0.3377, 0, 0.6979], ["Np", "2a", 0, 0, 0], ["O", "4i", 0.1347, 0, 0.2387], ["F", "8j", 0.0916, 0.253, 0.7758]], "relaxed_in": "r²SCAN", "before_relaxation": {"source": "a calculated one, made by putting other elements into a structure from the Materials Project or the Crystallography Open Database and relaxing it with the learned potential PET-OMat", "space_group": "C2/m", "cell": {"a": 10.796, "b": 6.466, "c": 4.987, "beta": 92.36}, "sites": [["Rb", "4i", 0.3365, 0, 0.6862], ["Np", "2a", 0, 0, 0], ["O", "4i", 0.1345, 0, 0.2333], ["F", "8j", 0.089, 0.2486, 0.7795]]}}, "values": {"formation_energy_eV_per_atom": -3.233, "energy_above_hull_meV_per_atom": 0, "cohesive_energy_eV_per_atom": 4.91, "band_gap_eV": 1.69, "gap_is_direct": true, "least_direct_gap_eV": 1.69, "density_g_per_cm3": 5.33, "volume_Å3_per_atom": 17.86, "magnetic_order": "ferromagnetic", "kind_of_order_is_decided_in_this_method": false, "net_moment_μB_per_formula_unit": 1.0, "formation_energy_with_spin_orbit_eV_per_atom": -3.25, "band_gap_with_spin_orbit_eV": 1.33, "dimensions_of_bonding": 3, "is_polar": false, "nearest_neighbours_Å": {"Np–O": 1.79, "Np–F": 2.18, "Rb–F": 2.88}, "neighbours": {"Rb": "8 F at 2.88 to 3.12 Å and 4 O (1 at 3.01, 2 at 3.22 and 1 at 3.41 Å) [RbF₈O₄ anticuboctahedron]", "Np": "2 O at 1.79 Å (180° apart) and 4 F at 2.18 Å [NpO₂F₄ octahedron, uneven bonds, angles 84 to 96°]", "O": "1 Np at 1.79 Å and 4 Rb (1 at 3.01, 2 at 3.22 and 1 at 3.41 Å)", "F": "1 Np at 2.18 Å and 4 Rb at 2.88 to 3.12 Å"}, "shortest_distances_of_other_pairs_Å": {"Rb–Np": 3.88, "Rb–Rb": 3.96}, "lowest_mixture_of_other_formulas": [{"formula": "Rb3NpO2F5", "space_group": "I4_1/a", "share_of_atoms": 0.815, "formation_energy_eV_per_atom": -3.19, "structure_is_by_analogy": true}, {"formula": "NpO2F2", "space_group": "R-3m", "share_of_atoms": 0.185, "formation_energy_eV_per_atom": -3.262, "structure_is_from": "the Materials Project"}], "energy_above_that_mixture_meV_per_atom": -30}, "notes_on_the_results": {"notes": ["The lowest orders that were compared lie within 1 meV per magnetic atom of each other, so in this method the crystal would order only below about 10 K, if at all, unless other pairs of spins couple more strongly.", "The relaxed crystal is itself among the listed phases, one from Alexandria.", "The magnetic order is undecided, since the lowest states are too close to rank with confidence.", "The band gap is direct, at the zone-boundary point k = (0.5, 0.5, 0). Both edges of the gap belong to the majority spin. r²SCAN puts the filled 5f levels of neptunium too high and the empty ones too low, so the real gap may be much wider than r²SCAN's, as it was by 1.5 to 2 eV in our tests of three dioxides. Here k is in the reciprocal axes of the conventional cell."]}, "run_times": {"relaxation_and_ground_state": ["The learned potential PET-OMat, first guess at the structure, which DFT may not use (9 atoms): 8 s on 4 vCPUs (Intel Xeon).", "r²SCAN single point, 8 runs: from 10 s (9 atoms, 60 k-points, light settings) to 85 s (18 atoms, 32 k-points, spin-polarised, light settings) on 4 vCPUs (Intel Xeon), summing to 4.4 min.", "r²SCAN single point, 10 runs (spin-polarised): from 8 s to 29 s (both of those: 18 atoms, 32 k-points, light settings) on 16 vCPUs, summing to 2.6 min.", "r²SCAN relaxation (9 atoms, 50 k-points, spin-polarised, 8 steps): 21 s on 16 vCPUs (AMD EPYC).", "r²SCAN single point with band energies, 2 runs (9 atoms, 240 k-points, spin-polarised): 13 s (bands at 18 k-points) and 26 s (bands at 118 k-points) on 16 vCPUs (AMD EPYC).", "r²SCAN single point with band energies (9 atoms, 36 k-points, bands at 16 k-points, spin-polarised): 25 s on 4 vCPUs (Intel Xeon).", "r²SCAN+SOC single point with band energies, 2 runs (9 atoms, 36 k-points): 22 s (bands at 16 k-points) and 55 s (with a search for the band edges over many further k-points) on 16 vCPUs (AMD EPYC).", "Together these used 98 vCPU-minutes."]}}